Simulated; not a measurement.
{"series": "Permittivity and gap: perovskite ATaO₃, as a (001) film at −2% biaxial strain", "what_changes": "A", "about": "These values are gathered from the members' own records, and the series may have further members that aren't given here. A pair of members is compared in the methods that have both. The methods disagree on it if two put it in opposite orders, each by more than any stated margin, and it's otherwise too close to tell if one is within that margin. Signs are counted likewise. A percentage is null where the mean size is within the margin. Agreement between methods doesn't show that they're right.", "quantities": [{"quantity": "1000 over the static permittivity normal to the film", "methods_and_checks": ["DFT in VASP at 0 K, in small ordered cells, from structures that the learned potential PET-MAD proposed. Each functional has its own relaxations. A ferroelectric cell's permittivity is that of one frozen domain. So a dopant or strain that makes it more polar can lower it here, and yet raise it at room temperature, by bringing the Curie point nearer. No such permittivity has a check against measurements. Of the checks against measurements that bear on such cells, r²SCAN+rVV10 passed 2 and missed 3, as the members' records say. "]}, {"quantity": "1000 over the mean static permittivity"}, {"quantity": "the permittivity between fields of ±1 MV/cm normal to the film", "methods_and_checks": ["DFT in VASP at 0 K, in small ordered cells, from structures that the learned potential PET-MAD proposed. Each functional has its own relaxations. Of the checks against measurements that bear on such cells, r²SCAN+rVV10 passed none and missed 1, as the members' records say."]}, {"quantity": "the gap, in eV", "methods_and_checks": ["DFT in VASP at 0 K, in small ordered cells, from structures that the learned potential PET-MAD proposed. Each functional has its own relaxations, but for the hybrids and any G₀W₀, which are on the r²SCAN+rVV10 structures. Of the checks against measurements that bear on such cells, HSE06 passed 1 and missed none, as the members' records say."], "agreement": {"margin": 0.02, "all methods": {"on_each_pair's_order": {"agree": 1, "disagree": 0}}, "LDA against r²SCAN+rVV10": {"on_each_pair's_order": {"agree": 1, "disagree": 0}, "mean_difference": -0.545, "mean_absolute_difference_as_percent_of_the_mean_size": 18.0}, "HSE06 against r²SCAN+rVV10": {"on_each_pair's_order": {"agree": 1, "disagree": 0}, "mean_difference": 0.985, "mean_absolute_difference_as_percent_of_the_mean_size": 32.6}, "dielectric-dependent hybrid against r²SCAN+rVV10": {"on_each_pair's_order": {"agree": 1, "disagree": 0}, "mean_difference": 1.23, "mean_absolute_difference_as_percent_of_the_mean_size": 40.7}}}]}